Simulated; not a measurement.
{"formula": "CeNi2Al3", "space_group": "P6/mmm", "property": "relaxed structure and ground state", "method": {"name": "PBE+D3", "program": "dft", "in_general": "The crystal is relaxed with density functional theory in a plane-wave PAW code, using PBE+D3, with spin. That is PBE, a GGA functional, with the D3(BJ) correction for dispersion forces. DFT starts from a learned potential's guess (PET-MAD or PET-OMat) where that lies near the starting structure, and from the starting structure too where the guess goes far. A few collinear magnetic orders are tried wherever a moment survives, and the relaxation keeps the starting symmetry unless such an order lowers it. All this is at 0 K, for perfectly ordered crystals, without zero-point energy, spin–orbit coupling or a Hubbard U."}, "notes": ["Ce's 4f electrons are in the valence. Functionals often place such levels poorly, and we haven't tested PBE+D3 on them."], "values": {"volume_Å3_per_atom": 15.76, "density_g_per_cm3": 5.94, "formation_energy_eV_per_atom": -0.589, "band_gap_eV": 0.0, "magnetic_order": "none"}, "structure": {"cell": {"a": 5.223, "c": 4.002}, "sites": [["Ce", "1a", 0, 0, 0], ["Ni", "2c", "1/3", "2/3", 0], ["Al", "3g", 0.5, 0, 0.5]], "relaxed_in": "PBE+D3", "starting_structure": "a calculated one from the Materials Project", "before_relaxation": {"space_group": "P6/mmm", "cell": {"a": 5.25, "c": 4.016}, "sites": [["Ce", "1a", 0, 0, 0], ["Ni", "2c", "1/3", "2/3", 0], ["Al", "3g", 0.5, 0, 0.5]]}}, "notes_on_the_results": {"notes": ["Relaxed CeNi₂Al₃: space group P6/mmm, 6 atoms in the primitive cell, 15.76 Å³ per atom, 5.94 g/cm³", "Neighbours: Ce has 6 Ni at 3.02 Å and 12 Al at 3.29 Å. Ni has 6 Al at 2.51 Å, 3 Ni at 3.02 Å and 3 Ce at 3.02 Å. Al has 4 Ni at 2.51 Å, 4 Al at 2.61 Å and 4 Ce at 3.29 Å [icosahedron].", "Formation energy: −0.589 eV per atom, from fcc Ce (space group Fm-3m), ferromagnetic fcc Ni (space group Fm-3m) and fcc Al (space group Fm-3m).", "Magnetism: no moments. No lower state came from starting with parallel or opposed spins.", "Band gap (PBE+D3): none, so it is a metal. The density of states at the Fermi level, averaged over about 0.1 eV, is 0.82 per eV per atom."]}, "run_times": {"this_calculation": ["PBE+D3 single point, 17 runs: from 2 s (6 atoms, 441 k-points, light settings) to 58 s (12 atoms, 240 k-points, spin-polarised, light settings) on 4 vCPUs (AMD EPYC), summing to 4.2 min.", "PBE+D3 relaxation (6 atoms, 441 k-points, 5 steps): 9 s on 4 vCPUs (AMD EPYC).", "PBE+D3 single point with band energies (6 atoms, 640 k-points, bands at 209 k-points): 7 s on 4 vCPUs (AMD EPYC).", "s-dftd3, D3 dispersion energies at several volumes (6 atoms): 2 s on 4 vCPUs (Intel Xeon).", "Together these used 18 vCPU-minutes."]}}